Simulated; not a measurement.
{"formula": "BaPt3GeSi", "space_group": "Cmcm", "property": "electric field gradients and quadrupole couplings", "method": {"name": "r²SCAN", "program": "dft", "known_error": "These runs use's own PAW data, which differ from the ground state's."}, "notes": ["The gradients are for atoms at rest. Vzz is the tensor's principal value of largest size. A coupling is the size of eQVzz/h, for the isotope's tabulated quadrupole moment Q (Stone, IAEA, INDC(NDS)-0833, 2021). A site's number counts its element's sites in the structure's order.", "Spin–orbit coupling is left out, which can move the gradients at and beside Pt. In our tests it moved some heavy elements' by next to nothing, and Bi's in Bi₂Se₃ by over half."], "caution": "Some of these results are doubtful; see the notes after them.", "values": {"sites": {"Ba": {"Vzz_1e21_V_per_m2": 3.95, "asymmetry": 0.45, "isotope": "137Ba", "quadrupole_coupling_size_MHz": 22.5, "highest_NQR_line_MHz": 11.6}, "Pt1": {"Vzz_1e21_V_per_m2": -62.5, "asymmetry": 0.16, "Vzz_axis": "along b (along its bonds to Ge and Si)"}, "Pt2": {"Vzz_1e21_V_per_m2": 24.9, "asymmetry": 0.29, "Vzz_axis": "along b"}, "Ge": {"Vzz_1e21_V_per_m2": 7.99, "asymmetry": 0.18, "isotope": "73Ge", "quadrupole_coupling_size_MHz": 37.9, "highest_NQR_line_MHz": 6.29}, "Si": {"Vzz_1e21_V_per_m2": -3.46, "asymmetry": 0.05}}}, "structure": {"cell": {"a": 6.679, "b": 13.245, "c": 6.041}, "sites": [["Ba", "4c", 0, 0.2455, 0.25], ["Pt", "4c", 0, 0.7409, 0.25], ["Pt", "8e", 0.2194, 0, 0], ["Ge", "4c", 0, 0.5569, 0.25], ["Si", "4c", 0, 0.9155, 0.25]], "relaxed_in": "r²SCAN", "starting_structure": "a calculated one from the Alexandria database"}, "ground_state": {"method": "r²SCAN", "program": "dft", "energy_above_hull_meV_per_atom": 78, "magnetic_order": "none"}, "notes_on_the_results": {"notes": ["By Löwdin's projections in the DFT code, Pt1's d orbitals hold 9.16 electrons, and dxy + dx²−y² − (dxz + dyz)/2 − dz² is +0.21, with z along the axis of Vzz; Pt2's d orbitals hold 9.03 electrons, and dxy + dx²−y² − (dxz + dyz)/2 − dz² is −0.20, with z along the axis of Vzz. These counts move charge from anions to cations, so they compare only between sites with like neighbours, and to about 0.03 electron. A positive imbalance makes Vzz more positive, but uneven p orbitals, which aren't counted, often outweigh it.", "The gradient at Pt1 and Pt2 is what is left of large parts that cancel.", "At Ba, Ge and Si, a coarser mesh of k-points may change the gradient by up to a quarter, or by 0.04 × 10²¹ V/m² where it is small.", "We haven't compared a gradient at Pt1 and Pt2 with measurement, so the known error doesn't cover it."]}, "run_times": {"this_property": ["r²SCAN single point with electric field gradients (12 atoms, 720 k-points): 59 s on 4 vCPUs (Intel Xeon).", "r²SCAN single point with electric field gradients on a coarser k-mesh as a check (12 atoms, 336 k-points): 42 s on 4 vCPUs (Intel Xeon).", "r²SCAN single point (12 atoms, 320 k-points): 37 s on 4 vCPUs (AMD EPYC).", "Together these used 9.2 vCPU-minutes."]}}